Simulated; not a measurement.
{"step": "AlH(N(CH3)2)* → AlH* + N(CH3)2*", "face": "Al₃Ta(110)", "about": "Part of a network of reactions for the thermal atomic layer deposition of Al3Ta on itself. The slab was cut from the crystal at rev-vdW-DF2's lattice (a = 3.846, c = 8.550 Å), and is 8.1 Å thick, with its lowest 57% of atoms held and Al outermost. In rev-vdW-DF2 it had the lowest surface energy of 23 endings of 9 low-index faces that aren't polar, each in its smallest cell, at chemical potentials midway between those of the film's equilibria with its two neighbouring solids. In rev-vdW-DF2's tests of this slab with Cl, CO and an adatom, a finer k-mesh than the energies' moved an energy of adsorption by up to 0.01 eV (0.7%), a wider cell (where the site was the same) by 0.01 eV (0.6%), and more held layers by 0.04 eV (2.3%), where the percentages are of those energies' mean size.", "method": "Plane-wave PAW DFT in our DFT code. rev-vdW-DF2 made the structures and vibrations, from starts that learned potentials proposed, and r²SCAN+rVV10, optB88-vdW and RPBE are single points on those structures. optB88-vdW is close kin to rev-vdW-DF2, so their agreement shows little, and RPBE has no dispersion, so it binds large fragments too weakly. A star marks what is adsorbed. Each fragment is alone in its cell on a clean face, where a film that grows is crowded and rough. Energies are electronic, with no zero-point energy unless they say so. The slab is Al66Ta18, with its lowest 48 atoms held, in a cell of 1.40 nm² by 25 Å, with a dipole correction. Its k-mesh is 2×2 shifted for structures and 3×3 for energies, which are extrapolated from a Gaussian smearing of 0.2 eV. Each energy had a search for lower electronic states. rev-vdW-DF2's also tested for a magnet, and the other methods have spin only where it found one. Wavenumbers are with the slab held still, so by the reduced mass the stretch of a bond to one of its atoms is too low, by up to about half where that atom is much the lighter. Reactants and products are each at their lowest found, and apart, from runs that aren't among those timed here. Atoms count as bonded within 1.22 times the sum of their covalent radii plus 0.1 Å, and hollows of different stacking aren't told apart.", "search": "The learned potential PET-MAD began 18 scans and 40 guesses with the bonds half made, and refined the lowest, which it also tried at 24 other places. Another learned potential climbed from 32 copies of the lowest tops. DFT tried 3 of the lowest paths, and a lower one may exist. Moves between sites and conformers are taken to be faster than the step. One calculator jumped between all these structures, which is the likely cause of any warning on its trajectory's energy.", "known_errors": ["Against 15 barriers of small molecules on Ru, Rh, Ir and NiAl, derived from measurements (three are those of functionals that match molecular beams, one of them RPBE), the mean absolute error was 0.41 eV (46% of the mean size) in rev-vdW-DF2, 0.50 (55%) in r²SCAN+rVV10, 0.35 (39%) in optB88-vdW and 0.16 (18%) in RPBE. On average rev-vdW-DF2 put the 7 from the gas 0.56 eV (77%) too low, the 5 splittings on the surface 0.29 eV (31%) too low and the 3 recombinations 0.28 eV (22%) too high. In rev-vdW-DF2, 29 differences between them of over 0.2 eV (0.87 on average) were 58% off, and 86% had the right sign. So rev-vdW-DF2 missed our pass mark (0.2 eV and 25%, with differences under 50% off and 85% right in sign). RPBE met it. Trends between faces are barely tested. No measured case had a halogen, a precursor or a large ligand, or was on Mo or a silicide.", "In all 26 whole reactions that were checked against tabulated enthalpies (of metal halides, carbonyls and RuO₄), all four methods put the way from the gaseous precursor to the film too far uphill, by a mean 1.6 to 1.9 eV a molecule (47% to 57% of the mean size). Their spread doesn't show this error, and how it's shared among the steps is unknown.", "A random 162 steps were searched again on PET-MAD alone, about three times as hard and from another seed. In rev-vdW-DF2 its top was over 0.1 eV lower (about 14% of a typical barrier) in 24, and that much higher in 11. Only 10 of the lower ones were converged saddles that lead to the products, and those were at most 0.5 eV lower.", "As a test of the program alone, VASP made r²SCAN+rVV10 single points on the same structures for 1099 steps of smaller fragments without spin. Its barriers differed from our DFT code's by a mean 0.004 eV (0.6% of their mean size), and by at most 0.03."], "outcome": "The top is a saddle that was converged on DFT's forces, with a negative curvature along its mode. DFT relaxations from its two sides gave the structures before and after it. Those could stop at 0.05 eV/Å, so either may be a shelf and no true minimum.", "top_above_the_reactants_eV": {"rev-vdW-DF2": 0.98, "r²SCAN+rVV10": 1.07, "optB88-vdW": 1.0, "RPBE": 0.98, "range": "0.09 eV, 9% of their mean size (0.09 eV without RPBE)"}, "reaction_energy_eV": {"rev-vdW-DF2": 0.52, "r²SCAN+rVV10": 0.68, "optB88-vdW": 0.52, "RPBE": 0.47, "range": "0.21 eV, 38% of their mean size (0.16 eV without RPBE)", "signs": "agree"}, "rates": {"about": "By transition-state theory, at kT/h over the highest in free energy of the top and the two sides, with no tunnelling, diffusion or count of equivalent paths. Where two fragments meet, a constant is per site, and is to be multiplied by both coverages. The adsorbate's atoms vibrate harmonically on a rigid slab, with imaginary modes and those under 50 cm⁻¹ raised to that, which understates the entropy of what is loosely bound.", "°C": [200, 300, 400], "forward": {"rev-vdW-DF2_zero_point_change_to_the_top_eV": -0.04, "rev-vdW-DF2_prefactor_over_the_top_at_300_°C_per_s": "5.9e+12", "log10_rate_constant_per_s": {"rev-vdW-DF2": [2.7, 4.5, 5.7], "r²SCAN+rVV10": [1.8, 3.7, 5.1], "optB88-vdW": [2.5, 4.3, 5.6], "RPBE": [2.7, 4.5, 5.8], "range": [0.9, 0.8, 0.7], "range_without_RPBE": [0.9, 0.8, 0.6]}}, "backward": {"rev-vdW-DF2_zero_point_change_to_the_top_eV": -0.02, "rev-vdW-DF2_prefactor_over_the_top_at_300_°C_per_s": "6.4e+12", "log10_rate_constant_per_s": {"rev-vdW-DF2": [8.0, 8.9, 9.5], "r²SCAN+rVV10": [8.9, 9.6, 10.1], "optB88-vdW": [7.8, 8.7, 9.4], "RPBE": [7.5, 8.5, 9.2], "range": [1.4, 1.1, 0.9], "range_without_RPBE": [1.1, 0.9, 0.7]}}}, "in_rev-vdW-DF2": {"apart": {"AlH(N(CH3)2)*": "Al to 4 Al and 1 Ta; N to 1 Al", "AlH*": "Al to 5 Al; H to 1 Al", "N(CH3)2*": "N to 2 Al"}, "along_the_path": {"before": {"eV_against_the_top_on_the_structures_mesh": -0.99, "parting_Al1–N6_Å": 1.98, "bonded": "Al to 4 Al and 1 Ta; N to 1 Al"}, "top": {"eV_against_the_top_on_the_structures_mesh": 0.0, "parting_Al1–N6_Å": 2.85, "bonded": "Al to 3 Al and 1 Ta; N to 1 Al"}, "after": {"eV_against_the_top_on_the_structures_mesh": -0.47, "parting_Al1–N6_Å": 4.04, "bonded": "Al to 5 Al and 1 Ta; N to 2 Al"}}, "at_the_top": {"bonds_to_the_slab_Å": {"Al1–Al(s)": [2.6, 2.65, 2.95], "Al1–Ta(s)": [2.66], "N6–Al(s)": [1.93]}, "own_bonds_Å": {"C2–N6": 1.47, "N6–C7": 1.46, "Al1–H11": 1.59}, "bader_charge_e": -0.8, "bader_charges_e": {"Al1": 0.69, "C2": 0.29, "N6": -1.37, "C7": 0.32}, "work_function_eV": {"clean": 4.01, "with_it": 3.84}, "d_band_centre_of_the_bonded_atoms_when_clean_eV": 0.47, "largest_move_of_a_slab_atom_Å": 0.18, "wavenumbers_cm-1": "62i 74 88 136 183 194 229 243 267 295 328 356 461 487 888 1025 1063 1102 1115 1198 1378 1403 1410 1422 1434 1450 1840 2850 2859 2888 2922 2945 2976", "structure_Å": "Al1 0.00 0.00 1.24; C2 2.05 -1.36 2.86; H3 1.37 -1.24 3.73; H4 2.20 -0.36 2.40; H5 3.04 -1.67 3.24; N6 1.52 -2.32 1.89; C7 1.34 -3.61 2.56; H8 2.29 -4.01 2.94; H9 0.64 -3.50 3.41; H10 0.91 -4.35 1.87; H11 -0.62 0.09 2.70; Ta(s) 0.97 0.00 -1.24; Al(s) -1.78 0.01 -1.12; Al(s) -0.40 2.29 -0.02; Al(s) -0.38 -2.27 0.02; Al(s) 2.37 -2.22 0.15"}}, "run_times": ["a search for a fragment's poses with the learned potential PET-MAD (95 atoms): 524 s on 16 vCPUs (AMD EPYC).", "a search for a step's saddles with the learned potential PET-MAD (95 atoms): 1,690 s on 16 vCPUs (Intel Xeon).", "rev-vdW-DF2 search for a saddle and its ends in our DFT code, with the learned potential PET-MAD choosing the steps, 2 runs (95 atoms): 555 to 1,490 s each on 16 vCPUs (AMD EPYC, Intel Xeon).", "rev-vdW-DF2 relaxation of a slab in our DFT code (84 atoms): 35 s on 16 vCPUs (AMD EPYC).", "rev-vdW-DF2 single point on a slab in our DFT code, with a search for lower electronic states, 3 runs (84 to 95 atoms): 18 to 494 s each on 16 vCPUs (AMD EPYC, Intel Xeon).", "r²SCAN+rVV10 single point on a slab in our DFT code, with a search for lower electronic states, 2 runs (84 to 95 atoms): 126 to 134 s each on 16 vCPUs (AMD EPYC).", "optB88-vdW single point on a slab in our DFT code, with a search for lower electronic states, 2 runs (84 to 95 atoms): 29 to 202 s each on 16 vCPUs (AMD EPYC, Intel Xeon).", "RPBE single point on a slab in our DFT code, with a search for lower electronic states, 2 runs (84 to 95 atoms): 28 to 48 s each on 16 vCPUs (AMD EPYC).", "searches for saddles and their ends with a learned potential, and not DFT (95 atoms): 28 s on one shared H100.", "rev-vdW-DF2 force constants of an adsorbate by finite differences in our DFT code, 2 runs (95 atoms): 507 to 1,279 s each on 16 vCPUs (AMD EPYC, Intel Xeon)."]}